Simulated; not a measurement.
{"material": "amorphous SiO₂/largely crystalline HfO₂ with an oxide layer of 50% Sm and 50% Ti", "family": "dipole layers between amorphous silica and largely crystalline hafnia", "design": {"dopant": "Ti", "codopant": "Sm", "share": 50}, "added_cations_1e14_per_cm2": {"Sm": 3.63, "Ti": 3.63}, "method": "Learned potentials made this structure. NEP89 quenched the two films, and PET-MAD relaxed them, and then, with every mass set to 25 u, melted the middle of the stack at 5000 K, held it at 3200 K for 4.5 ps, cooled it to 1400 K in 9 ps and then to 100 K, and relaxed it. r²SCAN in our DFT code at 500 eV (PAW, Γ point, dipole correction) then relaxed it for up to 12 steps, towards 0.12 eV/Å. Atoms tagged 0 stayed where the potentials put them, and those tagged 2 moved as one body. The undoped stacks' and crystalline oxides' values were calculated beforehand in our DFT code, with the same PAW files. A threshold shift is the vacuum step of a blank, which is the same stack with a layer of HfO₂, less this stack's. The learned potential is poor for open 4f shells, so it melted Y in place of Sm, and only the DFT relaxation tells the two apart. There Sm is trivalent, with its 4f electrons held in the core, so their levels are left out of the gap.", "check_against_measurements": "This method missed its check: for six elements, differences between mean shifts were 0.32 V off, where 0.25 was allowed and predicting no change gives 0.44. That supports a large change's direction, and not its size. The other quantities are unchecked. No measured shift was compared for Sm. Measured with Ti alone, in other stacks: about +0.25 V for 1 nm of its oxide (Maeng et al., Applied Physics Letters 96, 082905, 2010).", "limits": "There is no silicon channel, gate metal or fixed charge, and the layer was put at the interface by hand. The potentials have no explicit long-range electrostatics. PET-MAD's energies favour large dipoles more than r²SCAN's do, so it probably exaggerates differences between layers. The slab's free faces can set its gap. The melt's height is fixed by an assumed volume for each oxide, which the added thickness mostly repeats.", "note": "This is one small glass. Its step scatters from glass to glass by 0.6 to 1.2 V, depending on the layer, so only the mean of many is a prediction. A state's shares are as our DFT code divides it among the atoms, and another division would give other shares.", "caution": "Some of these results are doubtful; see the notes after them.", "zero_of_the_shifts": "The blank only adds HfO₂ to HfO₂, which should shift nothing, yet its vacuum step lies 0.26 ± 0.05 V from that of the stack with no layer, for an unknown cause. So the zero of these shifts is unsure by about that much, and those from the blank were mostly more negative than the measured ones. This layer's mean shift is negative from the blank and positive from the stack with no layer, so the calculation doesn't show which way it moves a threshold.", "threshold_shift_of_all_cells_V": {"mean": -0.202, "standard_error": 0.065, "cells": 126, "mean_from_the_stack_with_no_layer": 0.062}, "r2SCAN": {"vacuum_step_hafnia_less_silica_eV": 0.378, "slab_gap_eV": 2.635, "highest_filled_state_shares": {"Si": 0.0, "O": 0.96, "Hf": 0.03, "Sm": 0.0, "Ti": 0.0}, "lowest_empty_state_shares": {"Si": 0.01, "O": 0.18, "Hf": 0.02, "Sm": 0.0, "Ti": 0.79}, "threshold_shift_V": -0.774, "largest_force_left_eV_per_angstrom": 0.067, "dopants": {"Sm": {"effective_coordination_number": 5.76, "oxygen_bond_angstrom": 2.381, "share_of_its_oxygens_on_Si": 0.68, "share_of_its_oxygens_on_Hf": 0.55}, "Ti": {"effective_coordination_number": 4.78, "oxygen_bond_angstrom": 1.898, "share_of_its_oxygens_on_Si": 0.32, "share_of_its_oxygens_on_Hf": 0.63}}, "Si_O_Si_bridges": 37, "oxygens_on_one_Si": 22, "O_O_bonds": 0}, "structure_from_the_learned_potentials": {"cell_angstrom": [10.5, 10.5, 30.0], "elements": "Si O O Si Si Si Si O O Si Si O Si O O O O O O Si O O Si O O O O Si O Si O Si O O O O O O Si O O O Si O Si O Si Si O Si O Si Si O O Si O O O O O O O Si O Si O O O O O O O O O O Hf O O O O O O Hf Hf O Hf Hf Hf Hf O Hf O O Hf Hf Hf O O O O O O Hf Hf O O O O O O O Hf O O Hf O O O O O Hf O Hf O O O O O O O Hf O Hf O Hf Hf O O O Hf O Hf Hf O Sm O O O O O Sm O Ti Sm O O O Ti O Ti O O O Ti Sm", "tags": "1110011111001010100011011001101010001010101110000111001010011011011101011112112112111111121112112111212211211121221112212111221212211211211122111111111111111111111111", "positions_angstrom": [[0.837, 3.001, 14.723], [4.799, 5.184, 10.18], [7.657, 8.644, 17.176], [3.596, 3.694, 6.623], [5.059, 10.08, 8.443], [9.405, 5.101, 18.761], [1.64, 7.676, 11.411], [1.799, 2.92, 13.378], [10.128, 1.944, 14.933], [3.586, 8.269, 16.609], [6.963, 6.134, 8.211], [6.933, 4.547, 8.501], [9.916, 9.736, 11.239], [4.485, 0.013, 5.233], [1.795, 3.003, 16.032], [4.47, 0.942, 7.747], [4.971, 9.556, 12.648], [0.477, 1.61, 7.89], [4.698, 9.013, 7.295], [1.615, 8.083, 7.082], [5.434, 6.383, 14.395], [10.22, 5.745, 9.365], [4.222, 6.594, 6.576], [8.885, 5.003, 13.155], [8.059, 3.691, 10.68], [10.227, 4.294, 7.232], [6.672, 10.283, 8.61], [4.266, 9.067, 11.306], [1.174, 4.548, 11.566], [5.058, 1.201, 6.23], [0.233, 4.552, 14.832], [3.952, 9.093, 5.832], [9.985, 10.452, 9.76], [4.401, 7.62, 5.295], [2.312, 8.982, 5.873], [0.42, 6.954, 7.01], [2.632, 9.022, 11.354], [8.428, 6.353, 7.508], [4.407, 3.668, 9.763], [5.656, 6.439, 7.318], [0.162, 8.282, 11.092], [4.059, 3.789, 8.171], [2.502, 3.855, 12.218], [3.362, 3.205, 10.966], [7.207, 3.243, 9.394], [4.502, 2.638, 5.779], [7.608, 0.792, 7.711], [0.862, 3.185, 7.707], [8.03, 2.126, 8.582], [5.782, 6.327, 10.699], [3.824, 6.617, 16.692], [1.066, 5.141, 10.048], [9.959, 5.845, 7.749], [2.048, 3.235, 6.607], [6.726, 5.933, 11.935], [10.395, 0.1, 8.144], [8.452, 9.589, 11.992], [1.39, 3.783, 9.134], [3.802, 5.15, 5.975], [4.511, 9.821, 9.907], [6.083, 3.964, 13.542], [8.996, 0.065, 7.282], [10.333, 6.984, 14.376], [4.84, 4.882, 14.092], [0.916, 9.347, 7.883], [9.486, 5.627, 14.505], [5.73, 2.724, 9.894], [10.413, 9.595, 15.063], [6.688, 1.162, 6.395], [1.961, 6.524, 10.274], [2.917, 7.122, 7.491], [4.875, 7.545, 11.233], [6.417, 5.866, 21.786], [1.478, 3.332, 20.107], [2.569, 8.859, 17.772], [6.844, 0.198, 24.767], [9.575, 8.018, 16.123], [5.745, 4.937, 17.83], [8.773, 5.974, 23.127], [0.813, 6.982, 16.69], [3.666, 3.117, 17.952], [10.038, 3.934, 22.386], [8.202, 4.662, 19.755], [4.399, 1.158, 19.146], [6.311, 5.218, 19.834], [5.135, 1.057, 17.132], [8.23, 8.166, 19.189], [4.805, 8.306, 20.06], [0.192, 2.271, 21.369], [5.371, 5.774, 23.637], [9.086, 2.137, 20.226], [5.61, 2.325, 21.976], [2.013, 5.018, 18.0], [3.684, 9.366, 23.595], [1.061, 10.155, 18.735], [10.412, 5.882, 21.814], [7.71, 7.552, 22.421], [3.837, 2.102, 20.844], [7.832, 0.918, 17.982], [7.93, 2.288, 13.105], [6.756, 4.776, 24.611], [6.331, 7.066, 18.961], [0.476, 7.475, 22.891], [5.604, 9.817, 23.577], [1.522, 7.024, 18.606], [6.754, 8.412, 20.847], [7.517, 2.641, 22.677], [3.492, 6.89, 19.151], [2.733, 0.765, 15.039], [4.092, 7.522, 21.649], [2.095, 2.437, 22.512], [5.131, 8.826, 16.63], [2.848, 0.509, 22.339], [6.169, 7.845, 23.747], [5.246, 1.732, 14.6], [7.684, 0.862, 20.023], [6.145, 2.246, 19.97], [6.489, 0.23, 21.96], [4.729, 4.061, 22.614], [10.117, 8.866, 17.949], [3.617, 6.506, 24.139], [2.952, 3.972, 21.468], [2.56, 1.026, 18.303], [9.004, 10.43, 13.911], [8.652, 9.232, 23.038], [9.996, 0.766, 22.482], [4.323, 4.664, 19.999], [9.008, 2.361, 24.716], [9.18, 7.4, 20.917], [1.944, 5.6, 22.104], [4.564, 1.252, 23.163], [9.008, 2.075, 16.793], [1.092, 8.416, 20.074], [8.286, 0.89, 23.598], [7.984, 8.77, 14.488], [10.346, 9.271, 21.711], [8.41, 4.017, 23.812], [5.969, 10.057, 18.969], [1.092, 0.501, 20.577], [3.863, 10.098, 20.519], [2.567, 7.633, 22.895], [1.562, 9.564, 22.643], [1.529, 2.938, 18.117], [3.811, 2.121, 15.913], [3.529, 4.887, 13.019], [1.909, 9.802, 13.852], [9.9, 3.846, 17.815], [2.872, 8.37, 15.17], [0.146, 1.337, 17.831], [0.157, 0.045, 12.491], [7.789, 0.774, 15.458], [6.542, 8.012, 13.096], [1.905, 7.272, 12.926], [7.619, 4.036, 12.394], [6.377, 6.655, 16.611], [8.359, 6.141, 15.559], [7.629, 3.315, 16.006], [9.0, 9.836, 20.108], [3.876, 5.072, 18.141], [6.763, 6.966, 9.568], [6.462, 10.234, 17.152], [8.841, 6.48, 18.067], [0.158, 5.689, 19.684], [4.178, 4.177, 15.381], [6.881, 2.355, 14.647], [1.976, 6.336, 14.899]]}, "structure_after_r2SCAN": {"cell_angstrom": [10.5, 10.5, 30.0], "elements": "Si O O Si Si Si Si O O Si Si O Si O O O O O O Si O O Si O O O O Si O Si O Si O O O O O O Si O O O Si O Si O Si Si O Si O Si Si O O Si O O O O O O O Si O Si O O O O O O O O O O Hf O O O O O O Hf Hf O Hf Hf Hf Hf O Hf O O Hf Hf Hf O O O O O O Hf Hf O O O O O O O Hf O O Hf O O O O O Hf O Hf O O O O O O O Hf O Hf O Hf Hf O O O Hf O Hf Hf O Sm O O O O O Sm O Ti Sm O O O Ti O Ti O O O Ti Sm", "tags": "1110011111001010100011011001101010001010101110000111001010011011011101011112112112111111121112112111212211211121221112212111221212211211211122111111111111111111111111", "positions_angstrom": [[0.921, 2.979, 14.663], [4.798, 5.196, 10.175], [7.798, 8.658, 17.177], [3.596, 3.694, 6.623], [5.059, 10.08, 8.443], [9.484, 5.07, 18.674], [1.579, 7.663, 11.311], [1.893, 2.838, 13.32], [10.231, 1.908, 14.891], [3.698, 8.279, 16.582], [6.963, 6.134, 8.211], [6.933, 4.547, 8.501], [9.889, 9.697, 11.223], [4.485, 0.013, 5.233], [1.869, 3.04, 15.973], [4.47, 0.942, 7.747], [4.52, 9.567, 12.655], [0.477, 1.61, 7.89], [4.698, 9.013, 7.295], [1.615, 8.083, 7.082], [5.369, 6.419, 14.319], [10.178, 5.707, 9.367], [4.222, 6.594, 6.576], [9.016, 5.173, 12.945], [8.093, 3.735, 10.642], [10.227, 4.294, 7.232], [6.672, 10.283, 8.61], [4.099, 9.062, 11.198], [1.192, 4.517, 11.561], [5.058, 1.201, 6.23], [0.294, 4.512, 14.661], [3.952, 9.093, 5.832], [9.982, 10.429, 9.749], [4.401, 7.62, 5.295], [2.312, 8.982, 5.873], [0.42, 6.954, 7.01], [2.496, 8.998, 10.973], [8.428, 6.353, 7.508], [4.43, 3.672, 9.75], [5.656, 6.439, 7.318], [0.058, 8.2, 11.078], [4.059, 3.789, 8.171], [2.538, 3.816, 12.165], [3.372, 3.164, 10.909], [7.221, 3.251, 9.394], [4.502, 2.638, 5.779], [7.608, 0.792, 7.711], [0.862, 3.185, 7.707], [8.03, 2.126, 8.582], [5.762, 6.366, 10.678], [3.924, 6.632, 16.684], [1.032, 5.111, 10.048], [9.959, 5.845, 7.749], [2.048, 3.235, 6.607], [6.687, 6.012, 11.93], [10.395, 0.1, 8.144], [8.428, 9.61, 11.983], [1.39, 3.783, 9.134], [3.802, 5.15, 5.975], [4.54, 9.917, 9.92], [6.176, 4.033, 13.528], [8.996, 0.065, 7.282], [10.491, 7.002, 14.295], [4.881, 4.891, 14.005], [0.916, 9.347, 7.883], [9.621, 5.659, 14.349], [5.75, 2.73, 9.891], [10.5, 9.564, 15.093], [6.688, 1.162, 6.395], [1.916, 6.485, 10.208], [2.917, 7.122, 7.491], [4.851, 7.616, 11.14], [6.513, 5.82, 21.719], [1.556, 3.306, 20.053], [2.686, 8.857, 17.744], [6.928, 0.157, 24.71], [9.725, 7.951, 16.093], [5.796, 4.868, 17.805], [8.858, 5.934, 23.07], [0.916, 6.894, 16.623], [3.745, 3.1, 17.898], [10.122, 3.893, 22.328], [8.302, 4.622, 19.683], [4.494, 1.15, 19.093], [6.392, 5.108, 19.798], [5.248, 1.054, 17.079], [8.302, 8.11, 19.168], [4.893, 8.261, 20.018], [0.286, 2.236, 21.327], [5.456, 5.734, 23.579], [9.205, 2.113, 20.144], [5.694, 2.29, 21.935], [2.102, 5.006, 17.956], [3.769, 9.325, 23.538], [1.172, 10.146, 18.705], [10.495, 5.843, 21.761], [7.795, 7.512, 22.363], [3.933, 2.07, 20.795], [7.928, 0.926, 17.92], [8.058, 2.462, 13.068], [6.841, 4.735, 24.553], [6.422, 6.985, 18.951], [0.561, 7.434, 22.834], [5.688, 9.776, 23.519], [1.562, 7.037, 18.552], [6.859, 8.396, 20.785], [7.602, 2.6, 22.62], [3.554, 6.876, 19.117], [2.85, 0.772, 15.119], [4.21, 7.483, 21.608], [2.18, 2.397, 22.454], [5.244, 8.829, 16.57], [2.933, 0.468, 22.282], [6.254, 7.804, 23.69], [5.341, 1.798, 14.537], [7.796, 0.857, 19.96], [6.256, 2.26, 19.922], [6.574, 0.189, 21.902], [4.814, 4.02, 22.556], [10.329, 8.704, 17.95], [3.702, 6.465, 24.081], [3.034, 3.936, 21.42], [2.655, 1.014, 18.282], [9.121, 10.354, 13.939], [8.737, 9.191, 22.981], [10.081, 0.725, 22.425], [4.377, 4.646, 19.97], [9.093, 2.321, 24.659], [9.272, 7.365, 20.865], [2.029, 5.56, 22.047], [4.649, 1.211, 23.106], [9.125, 2.062, 16.748], [1.206, 8.39, 20.069], [8.371, 0.849, 23.54], [8.028, 8.749, 14.486], [10.435, 9.233, 21.663], [8.495, 3.976, 23.754], [6.072, 10.054, 18.917], [1.203, 0.479, 20.537], [3.965, 10.061, 20.453], [2.652, 7.592, 22.837], [1.647, 9.524, 22.586], [1.627, 2.924, 18.069], [3.923, 2.158, 15.886], [3.584, 4.856, 12.917], [2.177, 9.849, 13.696], [9.997, 3.819, 17.736], [2.972, 8.379, 15.155], [0.238, 1.298, 17.782], [0.191, -0.023, 12.446], [7.888, 0.796, 15.373], [6.453, 8.115, 13.097], [2.053, 7.362, 12.801], [7.7, 4.142, 12.354], [6.51, 6.599, 16.564], [8.498, 6.11, 15.424], [7.72, 3.316, 15.983], [9.098, 9.811, 20.015], [3.935, 5.112, 18.132], [6.76, 6.982, 9.551], [6.572, 10.232, 17.124], [8.882, 6.422, 17.96], [0.224, 5.674, 19.599], [4.187, 4.221, 15.292], [6.999, 2.395, 14.598], [2.182, 6.269, 14.828]]}, "notes_on_the_results": {"known_limit": "Where our DFT code holds a lanthanide's 4f shell in the core, it uses pslibrary's PAW files with an added f projector. That projector was set by agreement with VASP, so a repeat in VASP isn't wholly independent. "}, "run_times": ["melt and quench of 2 cells with the learned potential PET-MAD, 64 runs (166 atoms): 2,433 to 7,972 s each on 4 vCPUs (AMD EPYC, Intel Xeon).", "r²SCAN relaxation in our DFT code, 128 runs (166 atoms): 126 to 1,040 s each on 16 vCPUs (AMD EPYC, Intel Xeon).", "HSE06 single point in our DFT code, 4 runs (166 atoms): 474 to 921 s each on 16 vCPUs (AMD EPYC)."]}